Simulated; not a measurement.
{"material": "ZrO2 with Nd on 6.25% of the cation sites and compensating vacancies on 1.56% of the O sites, stress-free", "series": ["ZrO2 with 2 X on cation sites and 1 anion vacancy, in a cell of 32 formula units, stress-free: the element X changes", "Fluorite oxides with 2 Nd on cation sites and 1 anion vacancy, in a cell of 32 formula units, stress-free: the host changes", "ZrO2 with 2n Nd on cation sites and n anion vacancies, in a cell of 32 formula units, stress-free: the number n changes"], "method": "Plane-wave PAW DFT in our DFT code, with static nuclei, in a neutral periodic cell of 32 formula units, Zr30Nd2O63. Structures were searched with the learned potential PET-MAD, which also proposed the steps, and relaxed on r²SCAN+rVV10's forces at the k-point (¼, ¼, ¼). Values in r²SCAN, PBEsol and LDA are each relaxed again in that functional, on its own lattice, and HSE06's are single points on the r²SCAN+rVV10 structures. Energies, gaps and charges are taken on four k-points that include Γ, after a search for lower electronic states, which also tries spin in the main method, and in the others if the gap is narrow. A gap is between the last filled and the first empty level there, a defect's included. The smooth cutoff is centred at 570 eV, or 510 eV in HSE06. The cell's edges are free and its angles held, but for the monoclinic phase's own. The polar phase's long axis is a, its polar and spacer layers alternate along b, and its polar axis is c. Space groups are those of the pure oxides. Each phase was tested for a plateau by relaxing its atoms further, towards 0.001 eV/Å, and then its cell if they moved, and any fall of over 0.5 meV per formula unit was kept. The cations are in one fixed quasi-random arrangement. The 4f shell of Nd is held in the core. Coordinations are Hoppe's effective ones, with their weighted bond lengths. PET-MAD tried each compensating vacancy or guest anion on each site in turn, separately in each stress-free phase. The search for the tetragonal phase leans against forms in which Hf and Zr lose their eighth bond, and of two searches for a sevenfold phase, one that keeps it whole is preferred to one that half collapses. Two cells' levels are lined up by the mean electrostatic potential at their O atoms. There is no vibrational, surface or interface energy.", "known_errors": ["The checks against measurements give mean differences, for r²SCAN+rVV10 unless another method is named. Our marks were set beforehand. A value's is in brackets, and changes between compositions or stresses have to be within 50% of their size, with 80% going the right way.", "The polar phase's lattice constants, against measured ones of HfO2 with Ce, Y or Zr and of ZrO2: 0.6% off on 16 values (mark 1%). This met our marks.", "The HSE06 gap, against a film of Hf0.5Zr0.5O2: 6% too high on 1 value (mark 10%). This met our marks.", "The tetragonal phase's energy over the monoclinic's at 0 K, against the heats of that change in hot HfO2 and ZrO2: 28% too high on 2 values (mark 30%); the change is 98% off. This missed our marks.", "Whether the dopants with which one lab found a high remanent polarisation (Y, La, Sr, Ba, Nd, Sm and Er) favour polar over monoclinic HfO2, at 6.25%, more than those with a low one (Al, Ga, In, Mg, Co and Ni): 42 of 42 pairs go the right way. This met our marks. The order within either group wasn't tested.", "Which way HfO2's phases move with more Y, Sr, Ba, Mg or Ce, against experiment: 5 of 6 go the right way. This met our marks. The wrong one is Mg's.", "Other dopants weren't checked, nor the effects of vacancies or strain.", "VASP's r²SCAN+rVV10 differs by 6% on 23 energies (of 36 meV per formula unit on average).", "In undoped crystals, on 33 energies (of 47 meV per formula unit on average), the differences from the RPA are 6% for r²SCAN+rVV10, 33% for r²SCAN, 13% for PBEsol, 35% for LDA and 50% for HSE06.", "A doped cell's stress-free phases are searched twice, the second time harder. So a lower form may remain.", "Another quasi-random arrangement of the dopants changed 84 energies between phases by 24% on average, and 28 meV per formula unit at most."], "energy_over_the_polar_phase_meV_per_formula_unit": {"monoclinic (P2₁/c)": {"r²SCAN+rVV10": -13.6, "r²SCAN": -28.4, "PBEsol": -31.5, "LDA": -18.4, "HSE06": -39.4, "methods_agree_on_the_sign": "yes"}, "antipolar orthorhombic (Pbca)": {"r²SCAN+rVV10": -7.3, "r²SCAN": -3.5, "PBEsol": -5.1, "LDA": -7.1, "HSE06": -1.2, "methods_agree_on_the_sign": "too close to tell"}, "tetragonal (P4₂/nmc)": {"r²SCAN+rVV10": -0.5, "r²SCAN": 4.4, "PBEsol": -2.4, "LDA": -21.0, "HSE06": 4.3, "methods_agree_on_the_sign": "no"}}, "lowest_of_these": {"r²SCAN+rVV10": "monoclinic", "r²SCAN": "monoclinic", "PBEsol": "monoclinic", "LDA": "tetragonal", "HSE06": "monoclinic"}, "r²SCAN+rVV10_over_the_polar_phase_in_two_other_quasi_random_arrangements_searched_once_meV_per_formula_unit": [{"monoclinic": -17.0, "antipolar": -13.3, "tetragonal": -6.0}, {"monoclinic": -15.8, "antipolar": -7.4, "tetragonal": -3.4}], "changes": {"from": "ZrO2, stress-free", "the monoclinic (P2₁/c) phase's energy over the polar phase's, in meV per formula unit": {"r²SCAN+rVV10": 20.6, "r²SCAN": 22.0, "PBEsol": 21.2, "LDA": 21.1, "HSE06": 23.3, "methods_agree_on_the_sign": "yes"}, "the antipolar orthorhombic (Pbca) phase's energy over the polar phase's, in meV per formula unit": {"r²SCAN+rVV10": 6.5, "r²SCAN": 6.5, "PBEsol": 6.1, "LDA": 6.1, "HSE06": 6.2, "methods_agree_on_the_sign": "yes"}, "the tetragonal (P4₂/nmc) phase's energy over the polar phase's, in meV per formula unit": {"r²SCAN+rVV10": -27.3, "r²SCAN": -26.0, "PBEsol": -28.4, "LDA": -31.1, "HSE06": -27.4, "methods_agree_on_the_sign": "yes"}, "the polar phase's gap, in eV": {"r²SCAN+rVV10": -0.65, "r²SCAN": -0.6, "PBEsol": -0.54, "LDA": -0.6, "HSE06": -0.7, "methods_agree_on_the_sign": "yes"}, "the polar phase's last filled and first empty levels, in eV": {"HSE06": [-0.01, -0.7]}}, "phases": {"polar orthorhombic (Pca2₁)": {"search": "PET-MAD relaxed 91 starts, of which 91 kept this phase, and r²SCAN+rVV10 refined 14.", "r²SCAN+rVV10": {"a_b_c_A": [5.295, 5.083, 5.121], "volume_per_cation_site_A3": 34.46, "by_element": {"Nd": {"coordination": 6.5, "bond_A": 2.351, "bader_charge_e": 2.2}, "Zr": {"coordination": 6.6, "bond_A": 2.144, "bader_charge_e": 2.69}, "O": {"coordination": 3.3, "bond_A": 2.149, "bader_charge_e": -1.35}}, "mean_anion_shifts_from_fluorite_A": {"tetragonal_along_a": 0.351, "polar_along_c": 0.274, "antipolar_along_c": 0.268}, "rms_shift_from_the_pure_phase_A": 0.12}, "r²SCAN": {"a_b_c_A": [5.311, 5.096, 5.136]}, "PBEsol": {"a_b_c_A": [5.279, 5.073, 5.109]}, "LDA": {"a_b_c_A": [5.234, 5.039, 5.069]}, "gap_eV": {"r²SCAN+rVV10": 3.75, "r²SCAN": 3.8, "PBEsol": 3.33, "LDA": 3.3, "HSE06": 4.82}, "lowest_sites_found": [{"what": "anion vacancy", "bonded_sites": ["Nd", "Zr", "Zr"], "nearest_dopant_A": 2.0}]}, "monoclinic (P2₁/c)": {"search": "PET-MAD relaxed 91 starts, of which 91 kept this phase, and r²SCAN+rVV10 refined 18.", "r²SCAN+rVV10": {"a_b_c_A": [5.301, 5.149, 5.264], "angles_deg": [90.0, 90.0, 98.7], "volume_per_cation_site_A3": 35.5, "by_element": {"Nd": {"coordination": 6.3, "bond_A": 2.322, "bader_charge_e": 2.2}, "Zr": {"coordination": 6.6, "bond_A": 2.142, "bader_charge_e": 2.68}, "O": {"coordination": 3.4, "bond_A": 2.148, "bader_charge_e": -1.34}}}, "r²SCAN": {"a_b_c_A": [5.346, 5.177, 5.258], "angles_deg": [90.0, 90.0, 99.1]}, "PBEsol": {"a_b_c_A": [5.311, 5.152, 5.243], "angles_deg": [90.0, 90.0, 99.3]}, "LDA": {"a_b_c_A": [5.252, 5.108, 5.212], "angles_deg": [90.0, 90.0, 99.1]}, "gap_eV": {"r²SCAN+rVV10": 3.9, "r²SCAN": 3.92, "PBEsol": 3.44, "LDA": 3.41, "HSE06": 4.95}, "last_filled_and_first_empty_levels'_shifts_from_the_polar_phase_eV": {"HSE06": [-0.03, 0.1]}, "lowest_sites_found": [{"what": "anion vacancy", "bonded_sites": ["Nd", "Zr", "Zr"], "nearest_dopant_A": 2.1}]}, "antipolar orthorhombic (Pbca)": {"search": "PET-MAD relaxed 91 starts, of which 91 kept this phase, and r²SCAN+rVV10 refined 6.", "r²SCAN+rVV10": {"a_b_c_A": [5.283, 5.057, 5.122], "volume_per_cation_site_A3": 34.21, "by_element": {"Nd": {"coordination": 6.5, "bond_A": 2.347, "bader_charge_e": 2.2}, "Zr": {"coordination": 6.7, "bond_A": 2.148, "bader_charge_e": 2.69}, "O": {"coordination": 3.4, "bond_A": 2.152, "bader_charge_e": -1.35}}}, "r²SCAN": {"a_b_c_A": [5.293, 5.071, 5.137]}, "PBEsol": {"a_b_c_A": [5.269, 5.048, 5.11]}, "LDA": {"a_b_c_A": [5.231, 5.012, 5.068]}, "gap_eV": {"r²SCAN+rVV10": 3.87, "r²SCAN": 3.93, "PBEsol": 3.44, "LDA": 3.4, "HSE06": 4.94}, "last_filled_and_first_empty_levels'_shifts_from_the_polar_phase_eV": {"HSE06": [-0.08, 0.04]}, "lowest_sites_found": [{"what": "anion vacancy", "bonded_sites": ["Nd", "Zr", "Zr"], "nearest_dopant_A": 2.0}]}, "tetragonal (P4₂/nmc)": {"search": "PET-MAD relaxed 91 starts, of which 91 kept this phase, and r²SCAN+rVV10 refined 18.", "r²SCAN+rVV10": {"a_b_c_A": [5.197, 5.111, 5.124], "volume_per_cation_site_A3": 34.03, "by_element": {"Nd": {"coordination": 7.9, "bond_A": 2.389, "bader_charge_e": 2.22}, "Zr": {"coordination": 6.7, "bond_A": 2.154, "bader_charge_e": 2.69}, "O": {"coordination": 3.4, "bond_A": 2.165, "bader_charge_e": -1.35}}, "rms_shift_from_the_pure_phase_A": 0.15, "share_of_Hf_and_Zr_with_eight_bonds_of_those_that_vacancies_allow": 0.95}, "r²SCAN": {"a_b_c_A": [5.227, 5.124, 5.133]}, "PBEsol": {"a_b_c_A": [5.164, 5.1, 5.118]}, "LDA": {"a_b_c_A": [5.098, 5.058, 5.083]}, "gap_eV": {"r²SCAN+rVV10": 4.45, "r²SCAN": 4.45, "PBEsol": 3.94, "LDA": 3.94, "HSE06": 5.57}, "last_filled_and_first_empty_levels'_shifts_from_the_polar_phase_eV": {"HSE06": [-0.09, 0.66]}, "lowest_sites_found": [{"what": "anion vacancy", "bonded_sites": ["Zr", "Zr", "Zr", "Zr"], "nearest_dopant_A": 4.3}]}, "non-polar orthorhombic (Pbcn)": {"search": "PET-MAD relaxed 147 starts, of which 0 kept this phase, and r²SCAN+rVV10 refined 2.", "not_found": "In r²SCAN+rVV10 it relaxed to a structure nearer to the polar phase. It ended 0.12 Å rms from the pure polar phase, with 0 atoms over 0.7 Å from its sites, and 7% of the way to another variant of it. That end lies at +0.0 meV per formula unit from the polar phase."}}, "r²SCAN+rVV10_structure_of_the_polar_phase": {"cell_A": [[10.59, 0.0, 0.0], [0.0, 10.167, 0.0], [0.0, 0.0, 10.243]], "fractional_positions": {"Nd": "0.0083 0.0020 0.0051; 0.2425 0.5005 0.2522", "Zr": "0.0149 0.0089 0.4990; 0.9807 0.2467 0.2538; 0.9812 0.2429 0.7513; 0.0131 0.5101 0.0002; 0.0149 0.5097 0.5025; 0.9868 0.7406 0.2506; 0.9833 0.7380 0.7470; 0.2366 0.0145 0.2554; 0.2331 0.0048 0.7452; 0.2605 0.2321 0.9822; 0.2634 0.2393 0.5052; 0.2340 0.5092 0.7505; 0.2663 0.7427 0.9980; 0.2651 0.7449 0.5014; 0.5151 0.0081 0.0022; 0.5165 0.0061 0.5033; 0.5027 0.2374 0.2597; 0.4862 0.2420 0.7521; 0.5135 0.5110 0.9948; 0.5124 0.5126 0.4955; 0.4859 0.7474 0.2484; 0.4844 0.7417 0.7490; 0.7405 0.0080 0.2496; 0.7342 0.0076 0.7515; 0.7624 0.2456 0.0008; 0.7659 0.2423 0.5031; 0.7325 0.5135 0.2498; 0.7317 0.5086 0.7463; 0.7659 0.7377 0.9947; 0.7654 0.7435 0.4996", "O": "0.1459 0.1589 0.1322; 0.1151 0.1490 0.3774; 0.1320 0.1426 0.6242; 0.1224 0.1505 0.8670; 0.0550 0.4108 0.1804; 0.1741 0.4048 0.4497; 0.0632 0.4129 0.6908; 0.1893 0.4140 0.9484; 0.1282 0.6577 0.1207; 0.1153 0.6456 0.3787; 0.1354 0.6429 0.6251; 0.1151 0.6389 0.8720; 0.0732 0.9140 0.2073; 0.1894 0.9181 0.4395; 0.0658 0.9073 0.6785; 0.1914 0.9034 0.9180; 0.3870 0.1408 0.1261; 0.3713 0.1121 0.3766; 0.3864 0.1088 0.6253; 0.3675 0.0993 0.8731; 0.4129 0.3569 0.4030; 0.3145 0.3378 0.6838; 0.4276 0.3430 0.9276; 0.3906 0.6183 0.1197; 0.3724 0.6219 0.3804; 0.3824 0.6042 0.6262; 0.3656 0.6078 0.8731; 0.3238 0.8570 0.1702; 0.4326 0.8491 0.4250; 0.3209 0.8409 0.6763; 0.4392 0.8404 0.9270; 0.6377 0.1429 0.1287; 0.6202 0.1409 0.3815; 0.6359 0.1435 0.6295; 0.6105 0.1432 0.8797; 0.5457 0.4100 0.1731; 0.6703 0.4021 0.4204; 0.5638 0.4062 0.6707; 0.6770 0.4078 0.9235; 0.6351 0.6433 0.1243; 0.6155 0.6453 0.3740; 0.6317 0.6425 0.6220; 0.6165 0.6442 0.8719; 0.5702 0.9138 0.1804; 0.6838 0.9077 0.4266; 0.5675 0.9080 0.6777; 0.6832 0.9114 0.9309; 0.8776 0.1209 0.1356; 0.8654 0.1069 0.3805; 0.8849 0.1068 0.6263; 0.8555 0.1162 0.8715; 0.8062 0.3482 0.1790; 0.9258 0.3452 0.4304; 0.8156 0.3430 0.6772; 0.9338 0.3391 0.9332; 0.8816 0.6091 0.1235; 0.8636 0.6074 0.3731; 0.8815 0.6061 0.6234; 0.8628 0.5952 0.8725; 0.8266 0.8497 0.1677; 0.9329 0.8399 0.4313; 0.8148 0.8410 0.6767; 0.9261 0.8231 0.9170"}}, "run_times": ["one phase's search with PET-MAD, and its r²SCAN+rVV10 relaxations in our DFT code, 20 runs (95 atoms): 208 to 2,931 s each on 8 vCPUs (AMD EPYC).", "tighter r²SCAN+rVV10 relaxations of the phases in our DFT code, 12 runs (95 atoms): 54 to 323 s each on 8 vCPUs (AMD EPYC, Intel Xeon).", "r²SCAN+rVV10 single points in our DFT code, with a search for lower electronic states and Bader charges (95 atoms): 722 s on 16 vCPUs (AMD EPYC).", "the phases, bands and saddle relaxed again in r²SCAN, in our DFT code, with steps from PET-MAD (95 atoms): 1,815 s on 8 vCPUs (AMD EPYC).", "tighter r²SCAN relaxations of the phases in our DFT code (95 atoms): 171 s on 8 vCPUs (AMD EPYC).", "r²SCAN single points in our DFT code, with a search for lower electronic states (95 atoms): 226 s on 16 vCPUs (AMD EPYC).", "the phases, bands and saddle relaxed again in PBEsol, in our DFT code, with steps from PET-MAD (95 atoms): 1,315 s on 8 vCPUs (AMD EPYC).", "tighter PBEsol relaxations of the phases in our DFT code (95 atoms): 119 s on 8 vCPUs (AMD EPYC).", "PBEsol single points in our DFT code, with a search for lower electronic states (95 atoms): 199 s on 16 vCPUs (AMD EPYC).", "the phases, bands and saddle relaxed again in LDA, in our DFT code, with steps from PET-MAD (95 atoms): 2,019 s on 8 vCPUs (AMD EPYC).", "tighter LDA relaxations of the phases in our DFT code (95 atoms): 304 s on 8 vCPUs (AMD EPYC).", "LDA single points in our DFT code, with a search for lower electronic states (95 atoms): 183 s on 16 vCPUs (AMD EPYC).", "HSE06 single points in our DFT code, with a search for lower electronic states (95 atoms): 56 s on one H200.", "r²SCAN+rVV10 single points in our DFT code, with a search for lower electronic states, 2 runs (95 atoms): 69 to 139 s each on 16 vCPUs (AMD EPYC)."]}